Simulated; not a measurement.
{"formula": "C16H14ClNO3S", "space_group": "P1", "property": "relaxed structure and formation energy", "method": {"name": "r²SCAN+rVV10", "program": "dft", "known_error": "On molecular and organic crystals with hydrogen in our tests, none with a Hubbard U, it put 14 formation energies 0.1 eV per atom below their measured enthalpies, and made volumes 5% too small, on average. Its competing phases and elements may have used any of our builds. Put on one zero, their energies agreed within 0.13 meV per atom in nine of ten, but about one magnetic run in fifty ended in another state."}, "notes": ["The hull is built from a list of measured and predicted phases of these elements, in the same method. Most of those were relaxed by a learned potential and then loosely by DFT, which in a few left the potential's cell as it was.", "The formation energy leaves out zero-point energy, which matters with so much hydrogen.", "The cohesive energy is relative to free atoms, and not to free molecules.", "An organic compound can lie far above the hull and still keep, since its bonds change only over high barriers.", "The groups are judged by their atoms' distances, and leave out bonds to metals.", "A label such as C1 counts that element's sites, in the structure's order.", "The formation energy is relative to graphite, H₂ molecules, O₂ molecules, N₂ molecules, orthorhombic S₈ and Cl₂ molecules.", "Our list of phases has no other structure of this formula, so none was compared.", "In a crystal of molecules, the gap in r²SCAN+rVV10 was typically 35 to 45% narrower than by G₀W₀ in our tests."], "values": {"formation_energy_eV_per_atom": -0.145, "energy_above_hull_meV_per_atom": 275, "cohesive_energy_eV_per_atom": 4.97, "band_gap_eV": 2.6, "gap_is_direct": false, "least_direct_gap_eV": 2.71, "density_g_per_cm3": 1.57, "volume_Å3_per_atom": 9.88, "magnetic_order": "none", "covalent_groups_of_non_metals_per_formula_unit": {"C16H14ClNO3S": 1}, "dimensions_of_bonding": 0, "is_polar": true, "nearest_neighbours_Å": {"C–H": 1.08, "C–N": 1.3, "C–O": 1.35, "C–C": 1.38, "C–S": 1.73, "C–Cl": 1.74}, "neighbours": {"C1, C9 and C14": "3 H at 1.09 Å and 1 O at 1.43 Å", "C2": "1 N at 1.30 Å, 1 C at 1.45 Å (N–C–C 125°) and 1 S at 1.76 Å", "C3": "1 N at 1.37 Å and 2 C at 1.40 and 1.41 Å", "C4": "2 C at 1.39 and 1.41 Å (121° apart) and 1 S at 1.73 Å", "C5, C6, C8, C12 and C16": "1 H at 1.08 Å and 2 C at 1.38 to 1.40 Å (C–C–C 118 to 120°)", "C7": "2 C at 1.38 and 1.40 Å (123° apart) and 1 Cl at 1.74 Å", "C10, C11 and C13": "1 O at 1.35 to 1.36 Å and 2 C at 1.39 to 1.40 Å", "C15": "3 C (2 at 1.40 and 1 at 1.45 Å)", "H1, H2, H3, H4, H5, H6, H7, H8, H9, H10, H11, H12, H13 and H14": "1 C at 1.08 to 1.09 Å", "O1, O2 and O3": "2 C at 1.35 to 1.43 Å (115 to 117° apart)", "N": "2 C at 1.30 and 1.37 Å (111° apart)", "S": "2 C at 1.73 and 1.76 Å (89° apart)", "Cl": "1 C at 1.74 Å"}, "lowest_mixture_of_other_formulas": [{"formula": "C", "share_of_atoms": 0.417}, {"formula": "H2O", "space_group": "R-3", "share_of_atoms": 0.25, "formation_energy_eV_per_atom": -1.067, "structure_is_from": "the Materials Project"}, {"formula": "NH4Cl", "space_group": "P-43m", "share_of_atoms": 0.167, "formation_energy_eV_per_atom": -0.706, "structure_is_from": "the Materials Project"}, {"formula": "CH4", "space_group": "I-43m", "share_of_atoms": 0.139, "formation_energy_eV_per_atom": -0.258, "structure_is_from": "the Materials Project"}, {"formula": "S", "share_of_atoms": 0.028}], "energy_above_that_mixture_meV_per_atom": 275}, "measured": ["Measured at an unlisted temperature: a = 4.066 Å, b = 7.785 Å, c = 12.242 Å, α = 96.26°, β = 91.38° and γ = 97.23° (Yousuf et al., Acta Crystallographica E, 2012; COD 2236604). The relaxed volume is 6.8% smaller. In the measured cell, the relaxed fractional coordinates put every atom but H within 0.19 Å of its measured place, and every H within 0.38 Å. A measured place of H is often rough, above all where it was found with X-rays, which hardly see H and put it too near the atom that it is bonded to.", "Measured: volume 10.61 Å³/atom (273 K, diffraction)."], "structure": {"cell": {"a": 3.968, "b": 7.446, "c": 12.333, "alpha": 97.1, "beta": 92.77, "gamma": 99.51}, "sites": [["C", "1a", 0, 0, 0], ["C", "1a", 0.0004, 0.2861, 0.3963], ["C", "1a", 0.2026, 0.1301, 0.5183], ["C", "1a", 0.1903, 0.2931, 0.5891], ["C", "1a", 0.3136, 0.9825, 0.5606], ["C", "1a", 0.2925, 0.3115, 0.6997], ["C", "1a", 0.4068, 1.0029, 0.6715], ["C", "1a", 0.4012, 0.1646, 0.7417], ["C", "1a", 0.4786, 0.8108, 0.2659], ["C", "1a", 0.6651, 0.5428, 0.1838], ["C", "1a", 0.7179, 0.4328, 0.0876], ["C", "1a", 0.7465, 0.4921, 0.2855], ["C", "1a", 0.844, 0.2688, 0.0943], ["C", "1a", 0.9147, 0.5357, 0.9255], ["C", "1a", 0.8838, 0.3322, 0.2912], ["C", "1a", 0.9272, 0.2186, 0.1958], ["H", "1a", 0.0161, 0.9454, 0.9149], ["H", "1a", 0.0284, 0.4163, 0.8978], ["H", "1a", 0.0339, 0.096, 0.2027], ["H", "1a", 0.1097, 0.6392, 0.9737], ["H", "1a", 0.2542, 0.0235, 0.0429], ["H", "1a", 0.3234, 0.856, 0.5081], ["H", "1a", 0.2865, 0.4377, 0.7528], ["H", "1a", 0.2914, 0.7353, 0.3134], ["H", "1a", 0.3749, 0.9245, 0.238], ["H", "1a", 0.4827, 0.1753, 0.8277], ["H", "1a", 0.7161, 0.8659, 0.3163], ["H", "1a", 0.7041, 0.5764, 0.3599], ["H", "1a", 0.8114, 0.5913, 0.8559], ["H", "1a", 0.8232, 0.9032, 0.0393], ["O", "1a", 0.5382, 0.6967, 0.1695], ["O", "1a", 0.6309, 0.4847, 0.9896], ["O", "1a", 0.8765, 0.1688, 0.997], ["N", "1a", 0.0979, 0.1314, 0.4109], ["S", "1a", 0.0385, 0.4485, 0.5149], ["Cl", "1a", 0.5342, 0.8179, 0.7264]], "relaxed_in": "r²SCAN+rVV10", "before_relaxation": {"source": "a measured one from the Crystallography Open Database", "space_group": "P1", "cell": {"a": 4.066, "b": 7.785, "c": 12.242, "alpha": 96.26, "beta": 91.38, "gamma": 97.23}, "sites": [["C", "1a", 0, 0, 0], ["C", "1a", 0.0032, 0.2697, 0.3992], ["C", "1a", 0.1888, 0.1127, 0.5217], ["C", "1a", 0.2003, 0.2689, 0.5891], ["C", "1a", 0.2843, 0.9673, 0.5637], ["C", "1a", 0.3109, 0.2832, 0.6982], ["C", "1a", 0.3894, 0.9856, 0.6718], ["C", "1a", 0.4064, 0.1388, 0.7399], ["C", "1a", 0.4903, 0.7853, 0.2651], ["C", "1a", 0.6764, 0.5228, 0.1858], ["C", "1a", 0.719, 0.4152, 0.0906], ["C", "1a", 0.7605, 0.4755, 0.2879], ["C", "1a", 0.8433, 0.2574, 0.0966], ["C", "1a", 0.8863, 0.5355, 0.9306], ["C", "1a", 0.8922, 0.3192, 0.2935], ["C", "1a", 0.9313, 0.2103, 0.1984], ["H", "1a", 0.0013, 0.9442, 0.9261], ["H", "1a", 0.0144, 0.4464, 0.9021], ["H", "1a", 0.0165, 0.1058, 0.203], ["H", "1a", 0.0258, 0.6228, 0.9781], ["H", "1a", 0.2225, 0.0212, 0.031], ["H", "1a", 0.2771, 0.8613, 0.52], ["H", "1a", 0.3205, 0.3887, 0.7426], ["H", "1a", 0.3459, 0.7214, 0.3116], ["H", "1a", 0.3866, 0.8809, 0.2431], ["H", "1a", 0.4809, 0.1452, 0.8129], ["H", "1a", 0.6959, 0.8292, 0.3045], ["H", "1a", 0.7295, 0.5469, 0.3518], ["H", "1a", 0.7975, 0.5879, 0.8709], ["H", "1a", 0.8644, 0.9259, 0.0435], ["O", "1a", 0.5526, 0.6744, 0.171], ["O", "1a", 0.6252, 0.4616, 0.9904], ["O", "1a", 0.8698, 0.1608, 0.999], ["N", "1a", 0.0782, 0.1169, 0.4138], ["S", "1a", 0.0647, 0.4257, 0.5152], ["Cl", "1a", 0.5059, 0.8026, 0.7264]]}}, "notes_on_the_results": {"notes": ["DFT reaches this structure both by itself and after a learned potential has taken the relaxation's first steps. No distortion of lower symmetry was looked for, except any that an order of spins or orbitals brings, so the crystal may be unstable against one.", "Its volume ends 7% smaller than in the measured structure from which it began. The calculation leaves out thermal and zero-point expansion.", "The strongest bonds, judged by their lengths, form separate C₁₆H₁₄O₃NSCl groups, and the shortest contact between those is H–H at 2.07 Å. Between atoms other than H it is C–O at 3.01 Å.", "No moments survive from a start with parallel spins.", "The band gap is indirect, from the zone-boundary point k = (0.5, 0, −0.5) to the zone-boundary point k = (0, 0.5, 0). The least direct gap lies at the zone-boundary point k = (0, 0.5, 0). Here k is in the reciprocal axes of the conventional cell."]}, "run_times": {"relaxation_and_ground_state": ["The learned potential PET-MAD, first guess at the structure, which DFT may not use (36 atoms): 34 s on 4 vCPUs (AMD EPYC).", "r²SCAN+rVV10 single point, 2 runs (36 atoms, 30 k-points, spin-polarised): 19 to 20 s each on 16 vCPUs (Intel Xeon).", "r²SCAN+rVV10 relaxation, 5 runs (36 atoms): from 9 s (20 k-points, 2 steps) to 50 s (112 k-points, 2 steps) on 16 vCPUs (Intel Xeon), summing to 2.5 min.", "r²SCAN+rVV10 single point with band energies, 2 runs (36 atoms, 30 k-points): 23 s (bands at 45 k-points) and 41 s (bands at 140 k-points) on 16 vCPUs (Intel Xeon).", "Together these used 71 vCPU-minutes."]}}